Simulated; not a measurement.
{"formula": "Na2SrZnAs2", "space_group": "Pmc2_1", "property": "band gap", "method": {"name": "HSE06, without phonons or spin–orbit coupling, but for the values that name the coupling", "program": "dft", "known_error": "In our tests on 27 semiconductors to which it gave under 1 eV, HSE06 missed the measured gap by 0.2 eV on average."}, "values": {"band_gap_eV": 0.66, "gap_type": "direct", "valence_top_at": "Γ", "conduction_bottom_at": "Γ", "least_direct_gap_eV": 0.66, "band_gap_with_spin_orbit_eV": 0.62}, "structure": {"cell": {"a": 4.401, "b": 8.428, "c": 7.583}, "sites": [["Na", "2a", 0, 0.1602, 0], ["Na", "2b", 0.5, 0.0781, 0.3273], ["Sr", "2a", 0, 0.4428, 0.356], ["Zn", "2b", 0.5, 0.3106, 0.7053], ["As", "2a", 0, 0.1681, 0.6229], ["As", "2b", 0.5, 0.378, 0.0664]], "relaxed_in": "r²SCAN", "starting_structure": "a calculated one from the Alexandria database"}, "ground_state": {"method": "r²SCAN", "program": "dft", "energy_above_hull_meV_per_atom": 0, "band_gap_eV": 0.43, "magnetic_order": "none"}, "notes_on_the_results": {"notes": ["The gap with spin–orbit coupling is HSE06's, less the 0.04 eV that the coupling takes from the gap in r²SCAN on this structure."]}, "run_times": {"this_property": ["HSE06 single point with band energies (12 atoms, 54 k-points, bands at 3 k-points): 15 s on 16 vCPUs (AMD EPYC).", "r²SCAN+SOC single point with band energies (12 atoms, 54 k-points, with a search for the band edges over many further k-points): 1.8 min on 16 vCPUs (Intel Xeon).", "Together these used 33 vCPU-minutes.", "Of these, the runs added for a study of the band edges with spin–orbit coupling (methods run: r²SCAN+SOC) used 29 vCPU-minutes.", "A calculation may also rest on runs that weren't added for it."]}}